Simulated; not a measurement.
{"formula": "Cs2ZrGe3O9", "space_group": "P6_3/m", "property": "spin–orbit splittings at the band edges", "method": {"name": "r²SCAN with spin–orbit coupling", "program": "dft", "known_error": "In our tests on 11 semiconductors with no atom heavier than tellurium, r²SCAN's split-off energies were typically 5% under the measured ones (in Carrier and Wei, arXiv:cond-mat/0403409), while its gaps are usually too narrow, and its spin splittings have had only one test against measurement (Sakano et al., arXiv:1205.3005)."}, "notes": ["The bands, and so the gap, were made self-consistent with spin–orbit coupling, with no atom moved.", "The crystal has an inversion, which with time reversal keeps every level twofold, so no band's spins are split.", "The remaining notes are on the crystal's structure and ground state.", "The gap in r²SCAN is typically 20 to 30% too narrow, by our tests."], "values": {"r²SCAN_gap_without_the_coupling_eV": 4.53, "r²SCAN_gap_with_the_coupling_eV": 4.53, "valence_top_at": "M", "conduction_bottom_at": "Γ", "valence_spin_splitting_meV": 0, "valence_spin_splitting_coefficient_α_eV_Å": 0, "conduction_spin_splitting_meV": 0, "conduction_spin_splitting_coefficient_α_eV_Å": 0}, "structure": {"cell": {"a": 7.378, "c": 10.713}, "sites": [["Cs", "4f", "1/3", "2/3", 0.0591], ["Zr", "2b", 0, 0, 0], ["Ge", "6h", 0.3786, 0.1393, 0.25], ["O", "6h", 0.4932, 0.4154, 0.25], ["O", "12i", 0.0364, 0.7882, 0.612]], "relaxed_in": "r²SCAN", "starting_structure": "a guess, made by putting other elements into another crystal's structure, and relaxing or resizing it with learned potentials"}, "ground_state": {"method": "r²SCAN", "program": "dft", "energy_above_hull_meV_per_atom": 0, "magnetic_order": "none"}, "notes_on_the_results": {"notes": ["Without the coupling, neither edge is a threefold level that lies clear of the other bands, so no split-off energy is given."]}, "run_times": {"this_property": ["r²SCAN+SOC single point with band energies (30 atoms, 3×3×3 k-mesh, with a search for the band edges over many further k-points): 24 s on 16 vCPUs (Intel Xeon)."]}}